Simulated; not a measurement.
{"formula": "KHoW2O8", "space_group": "C2/c", "property": "electric field gradients and quadrupole couplings", "method": {"name": "r²SCAN", "program": "our DFT code", "known_error": "In our tests on 74 crystals, 83 quadrupole couplings of various elements lay typically 10% from the measured ones, and within 25% four times in five, though small ones can be far off."}, "notes": ["The gradients are for atoms at rest. Vzz is the tensor's principal value of largest size. A coupling is the size of eQVzz/h, for the isotope's tabulated quadrupole moment Q (Stone, IAEA, INDC(NDS)-0833, 2021). A site's number counts its element's sites in the structure's order.", "Spin–orbit coupling is left out, which can move the gradients at and beside W. In our tests it moved some heavy elements' by next to nothing, and Bi's in Bi₂Se₃ by over half.", "We haven't compared a gradient at W with measurement, so the known error doesn't cover it.", "Any hyperfine field from the 4f moments of Ho is left out.", "The remaining notes are on the crystal's structure and ground state.", "Ho is calculated as trivalent, with its 4f electrons held in the core, so their moment and levels are left out. Its PAW file is pslibrary's, regenerated with an added f projector that was set by agreement with VASP.", "The gap in r²SCAN is usually too narrow, but the 4f levels that are left out, above all Pr's and Tb's, can really lie inside a wide gap, and make the real one narrower still.", "The ground state's values with spin–orbit coupling are our DFT code's without it, plus the changes that VASP finds in r²SCAN, since our DFT code can't add it with our PAW files that hold 4f electrons in the core."], "caution": "Some of these results are doubtful; see the notes after them.", "values": {"sites": {"K": {"Vzz_1e21_V_per_m2": 0.8, "asymmetry": 0.03, "Vzz_axis": "along c", "isotope": "39K", "quadrupole_coupling_size_MHz": 1.16, "highest_NQR_line_MHz": 0.582}, "Ho": {"Vzz_1e21_V_per_m2": null}, "W": {"Vzz_1e21_V_per_m2": 30.2, "asymmetry": 0.81}, "O1": {"Vzz_1e21_V_per_m2": -2.37, "asymmetry": 0.73, "isotope": "17O", "quadrupole_coupling_size_MHz": 1.46, "highest_NQR_line_MHz": 0.405}, "O2": {"Vzz_1e21_V_per_m2": -1.86, "asymmetry": 0.58, "isotope": "17O", "quadrupole_coupling_size_MHz": 1.15, "highest_NQR_line_MHz": 0.327}, "O3": {"Vzz_1e21_V_per_m2": 2.74, "asymmetry": 0.35, "isotope": "17O", "quadrupole_coupling_size_MHz": 1.7, "highest_NQR_line_MHz": 0.497}, "O4": {"Vzz_1e21_V_per_m2": -3.17, "asymmetry": 0.52, "isotope": "17O", "quadrupole_coupling_size_MHz": 1.96, "highest_NQR_line_MHz": 0.561}}}, "structure": {"cell": {"a": 10.626, "b": 10.318, "c": 7.532, "beta": 130.8}, "sites": [["K", "4e", 0, 0.2006, 0.25], ["Ho", "4e", 0, 0.7721, 0.25], ["W", "8f", 0.1971, 0.5005, 0.7362], ["O", "8f", 0.0235, 0.3914, 0.9701], ["O", "8f", 0.1252, 0.0816, 0.6883], ["O", "8f", 0.1916, 0.4238, 0.444], ["O", "8f", 0.2248, 0.1579, 0.1243]], "relaxed_in": "r²SCAN", "starting_structure": "a calculated one from the Materials Project"}, "ground_state": {"method": "r²SCAN", "program": "our DFT code", "energy_above_hull_meV_per_atom": 0, "magnetic_order_without_4f_moments": "none"}, "notes_on_the_results": {"notes": ["In 10²¹ V/m², Vzz comes out as +14.9 (asymmetry 0.14) at Ho. That isn't given as a value, since the 4f electrons are frozen as a round shell, which leaves out their own gradient.", "Where the asymmetry is near 1, Vzz's sign and axis say little."]}, "run_times": {"this_property": ["Our DFT code, r²SCAN single point with electric field gradients (24 atoms, 5×5×5 k-mesh): 12 s on 16 vCPUs (AMD EPYC)."]}}